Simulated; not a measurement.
{"formula": "Sr4Ta2O9", "space_group": "P6_3/m", "property": "electronic permittivity and Born charges", "method": {"name": "HSE06 perturbation theory, with the ions held, on the structure from r²SCAN", "program": "dft", "known_error": "In our tests of HSE06 on 19 crystals without moments, the electronic permittivity was typically 2% from the measured one, and at worst 35% too low."}, "notes": ["The indices and the reflectance, at normal incidence, hold well below the gap and above the vibrations, and the polarisability is by Clausius and Mossotti's relation. A single permittivity is a mean over directions, and the single index and the reflectance follow from the mean electronic permittivity. The principal indices are listed lowest first, and the birefringence is their spread.", "Tensors have x along a and y in the plane of a and b, and a Born tensor is that of the atom at its site's listed position, with a row for each direction of the field. An element's sites are numbered in the structure's order.", "The structure's stability wasn't tested in HSE06.", "The values leave out spin–orbit coupling.", "The remaining notes are on the crystal's structure and ground state.", "In a wide-gap oxide of Ti, V, Nb, Ta, Mo or W, the gap in r²SCAN is typically 0 to 15% below the measured edge of absorption, by our tests."], "values": {"electronic_permittivity": 3.29, "refractive_index": 1.81, "principal_refractive_indices": [1.749, 1.844, 1.844], "birefringence": 0.096, "reflectance_below_the_gap": 0.084, "electronic_polarisability_Å3_per_formula_unit": 24.3, "electronic_permittivity_tensor": [[3.4, 0, 0], [0, 3.4, 0], [0, 0, 3.06]], "born_charges_e": [{"site": "Sr1", "mean": 2.44, "tensor": [[2.79, 0.01, 0], [-0.01, 2.79, 0], [0, 0, 1.74]]}, {"site": "Sr2", "mean": 2.91, "tensor": [[2.6, 0.25, 0], [-0.25, 2.6, 0], [0, 0, 3.52]]}, {"site": "Sr3", "mean": 2.5, "tensor": [[2.79, -0.11, 0], [0.11, 2.79, 0], [0, 0, 1.93]]}, {"site": "Ta", "mean": 4.87, "tensor": [[5.15, 0, 0], [0, 5.15, 0], [0, 0, 4.31]]}, {"site": "O1", "mean": -2.27, "tensor": [[-1.72, -0.33, 0], [-0.33, -2.85, 0], [0, 0, -2.23]]}, {"site": "O2", "mean": -2.21, "tensor": [[-1.77, -0.55, -0.14], [-0.54, -3.03, -0.84], [-0.15, -0.92, -1.84]]}]}, "structure": {"cell": {"a": 5.885, "c": 15.69}, "sites": [["Sr", "2a", 0, 0, 0.25], ["Sr", "2b", 0, 0, 0], ["Sr", "4f", "1/3", "2/3", 0.1375], ["Ta", "4f", "1/3", "2/3", 0.6548], ["O", "6h", 0.4495, 0.04, 0.25], ["O", "12i", 0.0823, 0.3506, 0.6029]], "relaxed_in": "r²SCAN", "starting_structure": "a calculated one from the Alexandria database"}, "ground_state": {"method": "r²SCAN", "program": "dft", "energy_above_hull_meV_per_atom": 7, "magnetic_order": "none"}, "notes_on_the_results": {"notes": ["The remaining notes are on the crystal's structure and ground state.", "The crystal lies 7 meV per atom above another structure of this formula, one from Alexandria in space group P2_1/c."]}, "run_times": {"this_property": ["HSE06 single point (30 atoms, 9 k-points): 14 s on 16 vCPUs (AMD EPYC).", "HSE06 DFPT permittivity and Born charges with their ground state (30 atoms, 9 k-points): 6.2 min on 16 vCPUs (AMD EPYC).", "Together these used 1.7 vCPU-hours."]}}